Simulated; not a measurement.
{"formula": "Sr2(NO3)(OH)3", "space_group": "P-62m", "property": "orbital make-up of the electronic states", "method": {"name": "r²SCAN, with Löwdin's projections of the states", "program": "our DFT code", "known_error": "In our tests on 61 crystals, our DFT code and VASP agreed within 0.05 eV on a centre and 1 point on a share nine times in ten, but another choice of orbitals often changes a share by 10 to 60% of itself, and typically moves a centre by 0.1 eV, or by 0.3 for an early metal's d and 0.7 for a metal's p."}, "notes": ["Our DFT code projects the states on free atoms' orbitals, made orthogonal by Löwdin's method, and our own script averages over energy, so counts and shares are approximate.", "A shell's centre is the mean energy of the middle 80% of its filled states, over all its element's atoms, and its marks are the means around their 10% and 90% points. Its count includes its share of the bonds, so a formally empty shell has one too.", "What a shell has below the lowest energy that is counted, as in the 2s bands of N, O and F, is left out, so its count can be short.", "Energies are from the valence-band top, and states are counted down to −12 eV. A shell may have gaps between its marks, so its centre is a mean and needn't be a level. Weight in a distant band can pull a mark far out, and the centre too.", "The shares of the highest filled and the lowest empty state are means over any states that are degenerate with them. Those within 0.3 eV can differ, since a flatter band nearby can outweigh that state.", "The rest of the states lies in shells that aren't named, such as most elements' outer s, or in no orbital, as between the atoms. Most metals' empty p shells aren't projected on, so their neighbours' counts and shares take in part of that weight.", "The empty d shell of Sr is projected on for the shares, and not for the counts.", "The d shell of Sr is wide enough to take in part of the neighbours' states, so its weight in the filled states can be too high.", "The remaining notes are on the crystal's structure and ground state.", "The gap in r²SCAN is typically 20 to 30% too narrow, by our tests."], "structure": {"cell": {"a": 6.596, "c": 3.555}, "sites": [["Sr", "2c", "1/3", "2/3", 0], ["N", "1a", 0, 0, 0], ["H", "3g", 0.3082, 0, 0.5], ["O", "3f", 0.8102, 0, 0], ["O", "3g", 0.4543, 0, 0.5]], "relaxed_in": "r²SCAN", "starting_structure": "a measured one from the Crystallography Open Database"}, "values": {"filled_shells": {"N 2p": {"electrons_per_atom": 1.8, "centre_eV": -8.24, "lower_mark_eV": -8.7, "upper_mark_eV": -7.9}, "H 1s": {"electrons_per_atom": 0.3, "centre_eV": -4.1, "lower_mark_eV": -4.4, "upper_mark_eV": -3.6}, "O 2p": {"electrons_per_atom": 4.8, "centre_eV": -2.12, "lower_mark_eV": -6.9, "upper_mark_eV": -0.3}}, "shares_within_0.3_eV_of_the_valence_band_top_percent": {"O 2p": 94, "Sr 4d": 3, "the rest": 2}, "shares_within_0.3_eV_of_the_conduction_band_bottom_percent": {"O 2p": 54, "N 2p": 38, "Sr 4d": 3, "H 1s": 2, "the rest": 3}, "shares_of_the_highest_filled_state_percent": {"O 2p": 97, "Sr 4d": 1, "the rest": 2}, "shares_of_the_lowest_empty_state_percent": {"O 2p": 54, "N 2p": 37, "H 1s": 5, "the rest": 4}}, "ground_state": {"method": "r²SCAN", "program": "our DFT code", "energy_above_hull_meV_per_atom": 0, "magnetic_order": "none"}, "run_times": {"this_property": ["Our DFT code, r²SCAN single point with density of states, 2 runs (12 atoms, 175 k-points, 1,600-point k-mesh for the density of states): 8 to 9 s each on 16 vCPUs (AMD EPYC).", "Of these, the runs added for the analysis of the shells (methods run: r²SCAN) used 2.4 vCPU-minutes.", "Of these, the runs added for the analysis of the band edges (methods run: r²SCAN) used 2.1 vCPU-minutes.", "A calculation may also rest on runs that weren't added for it."]}}